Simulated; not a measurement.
{"material": "amorphous Zn₀.₆Ti₀.₄O₁.₄ on Si", "family": "amorphous insulators on silicon, germanium and other cubic channels", "design": {"channel": "Si", "host": "Zn", "guest": "Ti", "share": 0.4, "nitrogen": 0}, "what": "band alignment of amorphous Zn₀.₆Ti₀.₄O₁.₄ and Si(001), as the mean of 10 stacks", "method": "A stack is periodic, with two abrupt interfaces on Si(001), and has no native oxide, interlayer, hydrogen or fixed charge. The insulator has just enough extra anions to take the electrons of the faces' cut bonds. The insulator was melted and quenched between the faces by the learned potential PET-MAD, with every mass set to 25 u, under restraints that keep the channel whole, its back bonds free of anions, the anions apart and the film unpolarised. Then r²SCAN relaxed it for up to about eight steps at one k-point, with the channel's inner planes held, and lined up the two sides by the potentials at their atoms. The insulator's edges are medians over 6 cells of the glass alone, which PET-MAD quenched and r²SCAN relaxed. They are from PBE0 with 1/ε∞ of exact exchange, in one snapshot of PET-MAD's zero-point and 300 K vibrations. The channel's edges are HSE06's at r²SCAN's lattice, with the valence edge raised as spin–orbit coupling raises r²SCAN's. The code is our DFT code, but for the channel's lattice and spin–orbit shift and the glass's ε∞, which are VASP's. The optical permittivity is from r²SCAN in VASP.", "check_against_measurements": {"summary": "This method failed its check, against internal photoemission from one group on 12 channels and photoemission from seven groups on silicon. Between channels, a change in the insulator's conduction edge over the channel's valence edge was 0.68 eV off (root mean square), where 0.5 was allowed and predicting no change gives 0.70. A change of insulator was 0.69 eV off for electrons, against 0.64, and 0.87 for holes, against 0.92. Without silica, both were about twice as far off as predicting no change. Against internal photoemission, the conduction edges of insulators other than silica lay 0.5 eV too low on silicon, on average, and 0.5 eV too high on germanium. Barriers for holes were 0.7 eV too high on average, and Al₂O₃'s and HfO₂'s on silicon 0.9 to 2.3 eV too high. Nine of the alloy channels weren't compared, SiGe among them. The channel's gap, which the barrier for electrons subtracts, is unchecked, as are the density, the permittivity and the bonds.", "properties": {}}, "caveats": ["The potential feels no long-range field, and it sets where the ions near the interface end up, and so the interface's dipole. Melting eight pairs again in r²SCAN moved their mean barriers by up to 0.7 eV, and the standard errors leave that out.", "A stack has a gap if r²SCAN gives it over 0.3 eV at its one k-point. The others are averaged in, and the mean is unsound if they are the majority.", "By our own rule, a cell is partly crystallised if its cations' strongest Bragg peak is over half a perfect crystal's. Glassy ones have 0.15 to 0.4 of it, and some lie between.", "The hybrid's gaps of these glasses can miss those of real films by about 2 eV either way. Silica's is 9.9 eV against a measured 8.9 (Afanas'ev and Stesmans, 2000)."], "percent_of_stacks_with_a_gap": 100.0, "channel_gap_ev": 1.117, "values": {"electron_barrier_ev": 0.514, "hole_barrier_ev": 3.17, "insulator_gap_ev": 4.802, "density_g_cm3": 4.396, "optical_permittivity": 4.206}, "standard_errors_of_sampling": {"electron_barrier_ev": 0.073, "hole_barrier_ev": 0.119, "insulator_gap_ev": 0.117, "density_g_cm3": 0.083, "optical_permittivity": 0.101}, "standard_deviation_between_stacks_ev": 0.192, "with_the_glass_edges_from": {"r2scan": {"electron_barrier_ev": -0.201, "hole_barrier_ev": 2.169}, "hse06": {"electron_barrier_ev": 0.293, "hole_barrier_ev": 2.959}, "dielectric_dependent_pbe0_at_rest": {"electron_barrier_ev": 0.585, "hole_barrier_ev": 3.264}}, "partly_crystallised_but_counted_with_the_rest": {"stacks": "0 of 10", "cells_of_the_glass": "0 of 6"}, "definitions": "The barrier for holes is the channel's valence edge less the insulator's, and that for electrons is the insulator's conduction edge less the channel's. By our own rule, the glass's valence edge passes over one filled level for every 20 anions, which in oxides usually puts it 0.2 to 0.7 eV under the highest, and with nitrogen can put it further. Its conduction edge passes over up to as many empty levels that are spread over fewer than ten atoms.", "run_times": ["r²SCAN and HSE06 on the channel's crystal in our DFT code (8 atoms): 26 s on 16 vCPUs (Intel Xeon).", "melt, quench and vibrations of the glass with PET-MAD, 6 runs (120 atoms): 2,623 to 2,769 s each on 4 vCPUs (AMD EPYC).", "r²SCAN relaxation of the glass in our DFT code, 6 runs (120 atoms): 228 to 1,535 s each on 16 vCPUs (AMD EPYC, Intel Xeon).", "levels of the glass in our DFT code, once with HSE06 and twice with dielectric-dependent PBE0, 6 runs (120 atoms): 412 to 1,030 s each on 16 vCPUs (AMD EPYC, Intel Xeon).", "melt and quench of the insulator on the channel with PET-MAD, 10 runs (236 atoms): 575 to 1,699 s each on 16 vCPUs (AMD EPYC, Intel Xeon).", "r²SCAN relaxation of the stack in our DFT code, 10 runs (236 atoms): 108 to 435 s each on 16 vCPUs (AMD EPYC, Intel Xeon)."]}